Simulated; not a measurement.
{"formula": "NaZnAsO4", "space_group": "P6_3", "property": "spin–orbit splittings at the band edges", "method": {"name": "r²SCAN with spin–orbit coupling", "program": "dft", "known_error": "In our tests on 11 semiconductors with no atom heavier than tellurium, r²SCAN's split-off energies were typically 5% under the measured ones (in Carrier and Wei, arXiv:cond-mat/0403409), while its gaps are usually too narrow, and its spin splittings have had only one test against measurement (Sakano et al., arXiv:1205.3005)."}, "notes": ["The bands, and so the gap, were made self-consistent with spin–orbit coupling, with no atom moved.", "The remaining notes are on the crystal's structure and ground state.", "The gap in r²SCAN is typically 20 to 30% too narrow, by our tests."], "structure": {"cell": {"a": 8.976, "c": 8.203}, "sites": [["Na", "2a", 0, 0, 0], ["Na", "2b", "1/3", "2/3", 0.0116], ["Na", "2b", "1/3", "2/3", 0.4271], ["Zn", "6c", 0.0154, 0.3392, 0.3058], ["As", "6c", 0.028, 0.3417, 0.6993], ["O", "6c", 0.0969, 0.8749, 0.2059], ["O", "6c", 0.0996, 0.5703, 0.2213], ["O", "6c", 0.1317, 0.3957, 0.5188], ["O", "6c", 0.1836, 0.412, 0.844]], "relaxed_in": "r²SCAN", "starting_structure": "a calculated one from the Materials Project"}, "values": {"r²SCAN_gap_without_the_coupling_eV": 3.66, "r²SCAN_gap_with_the_coupling_eV": 3.66, "valence_top_at": "Γ", "conduction_bottom_at": "Γ", "valence_spin_splitting_meV": 8, "valence_spin_splitting_coefficient_α_eV_Å": 0.08, "conduction_spin_splitting_meV": 0, "conduction_spin_splitting_coefficient_α_eV_Å": "under 0.05"}, "ground_state": {"method": "r²SCAN", "program": "dft", "energy_above_hull_meV_per_atom": 0, "magnetic_order": "none"}, "notes_on_the_results": {"notes": ["Without the coupling, neither edge is a threefold level that lies clear of the other bands, so no split-off energy is given.", "Spins at the valence edge: the band's two branches lie 8.2 meV apart. The edge lies 0.064 Å⁻¹ from Γ, where time reversal makes them meet, and under 1 meV higher than the band there. Near Γ they part by 2αk, with a linear coefficient α of 0.08 eV Å along [0 0 1] and next to nothing across it. The spins keep mostly to one axis, along [0 0 1]. Their component along it makes up 100% of their squared length, with each direction of k weighted by its splitting squared. Rashba's pattern makes up 0% of the spins' squared length, with the same weights.", "Spins at the conduction edge: the band's two branches lie within 1 meV of each other. Near Γ they have no splitting that is linear in k, or one with a coefficient under 0.05 eV Å."]}, "run_times": {"this_property": ["r²SCAN+SOC single point with band energies (42 atoms, 3×3×3 k-mesh, with a search for the band edges over many further k-points): 3.8 min on 16 vCPUs (Intel Xeon)."]}}